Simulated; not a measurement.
{"formula": "K3PuO4", "space_group": "Cmmm", "property": "magnetic ground state among collinear orders", "method": {"name": "r²SCAN+U (U = 1 eV on Pu)", "program": "dft", "known_error": "Our tests don't give its error for the magnetic order of a compound of Np or Pu, and it can choose the wrong order, or give one to a crystal that really has none."}, "notes": ["The moments are spins alone, and a site's is that within a sphere whose radius is about 0.4 of its atom's shortest bond.", "A label such as O2 counts that element's sites, in the structure's order.", "The values with spin–orbit coupling rest on a further run, with no atom moved and the spins started along c. All the others leave it out. A small change in an actinide's spin doesn't show that the coupling matters little.", "The moments on plutonium are the spins alone, without the orbital moment, which opposes the spin and is usually as large or larger. The real moments on plutonium, and their order, may be quite different, or they may vanish."], "caution": "Some of these results are doubtful; see the notes after them.", "values": {"magnetic_order": "antiferromagnetic", "kind_of_order_is_decided_in_this_method": true, "net_moment_μB_per_formula_unit": 0.0, "site_moments_μB": {"Pu": [2.7, -2.7], "O2": [0.15, -0.15]}, "with_spin_orbit": {"sizes_of_spin_moments_μB": {"Pu": 2.52, "O": {"from": 0.0, "to": 0.13}}}, "without_it_on_the_same_k_points": {"sizes_of_spin_moments_μB": {"Pu": 2.7, "O": {"from": 0.0, "to": 0.15}}}, "list_of_orders": [{"order": "the ground state's order (spins opposed in all of the Pu–Pu pairs at 3.57 Å and half at 6.52 Å)", "energy_meV_per_magnetic_atom": -9.6}, {"order": "spins opposed in all of the Pu–Pu pairs at 3.57 Å and none at 6.52 Å", "energy_meV_per_magnetic_atom": -9.4}, {"order": "spins opposed in all of the Pu–Pu pairs at 3.57 Å and all at 6.52 Å", "energy_meV_per_magnetic_atom": -9.4}, {"order": "spins opposed in half of the Pu–Pu pairs at 3.57 Å and none at 6.52 Å", "energy_meV_per_magnetic_atom": -4.4}, {"order": "parallel spins", "energy_meV_per_magnetic_atom": 0}]}, "structure": {"cell": {"a": 7.328, "b": 10.792, "c": 3.565}, "sites": [["K", "2a", 0, 0, 0], ["K", "4f", 0.25, 0.25, 0.5], ["Pu", "2b", 0.5, 0, 0], ["O", "4h", 0.2963, 0, 0.5], ["O", "4i", 0, 0.3186, 0]], "relaxed_in": "r²SCAN+U (U = 1 eV on Pu)", "starting_structure": "a calculated one from the Open Quantum Materials Database"}, "ground_state": {"method": "r²SCAN+U", "program": "dft", "energy_above_hull_meV_per_atom": 0}, "notes_on_the_results": {"notes": ["By their coarse meshes of k-points, the list's energies can be several meV off.", "Spins are opposed in all of the Pu–Pu pairs at 3.56 Å. The spins form alternating (111) layers, 3.1 Å apart.", "This is the lowest state found from nine collinear starts. The list's distances and energies, per Pu, are from rougher runs with fewer k-points, on the structure relaxed from parallel spins. With the two compared states relaxed and with the full k-points, this state lies 9.9 meV per Pu below parallel spins. The list leaves out further states, from −4.3 up.", "An order of the f orbitals strains the crystal by up to 0.2%, which is averaged out in the structure that is given.", "The electrons with a U may settle in several states, and this is the lowest that a search found in this cell. The orbitals with a U have less symmetry than the starting structure, and the atoms were free to follow. A run that starts from free atoms' orbitals, with high parallel spins, ends instead in another insulating state. That lies 2 meV per atom above the lowest state that a search of the orbitals finds, with both on a starting guess that a learned potential had relaxed and DFT hadn't."]}}